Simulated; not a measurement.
{"material": "VB₂ on AlSb(110)", "family": "metallic compounds on III–V and II–VI semiconductors", "design": {"semiconductor": "AlSb", "face": "(110)", "contact": "VB2"}, "name": "VB₂ on AlSb(110)", "semiconductor": "AlSb", "semiconductor_face": "(110)", "contact": "VB2", "contact_structure": "relaxed from COD 2107290", "contact_space_group": "P6/mmm", "spin": "none, so any magnetic order is left out", "terminating_element": null, "segregated_element": null, "method": "Periodic cells of alternating semiconductor and contact, each with two interfaces and its own orientation of the contact, which takes the strain. The learned potential PET-MAD chose each cell's endings and arrangement. Our DFT code then relaxed all but the semiconductor's middle in r²SCAN (PAW, 480 eV). A barrier joins r²SCAN's Fermi level to the bulk's HSE06 band edges through the electrostatic potential in that middle, with spin–orbit coupling in the valence edge. It and the interface energy are means of the cell's two interfaces. The interface energy is against the bulk semiconductor and the strained contact, whose strain energy is the learned potential's, at the chemical potentials given, which are in the middle of any range that is left free, and against the pure element for any added atoms. That with no reservoir has each cell at the potentials that favour it least, of those that the two crystals allow. A relaxation has settled once its forces are under 0.12 eV/Å and the next step promises under 0.03 eV, or once they are under 0.35 eV/Å and two steps have gained under 0.03 eV.", "check_against_measurements": {"summary": "This method failed its comparison with measurements on such contacts. Against 47 published barriers of cleanly laid contacts on III–V crystals, nearly all pure metals and two on an antimony-covered face, it was 0.30 eV off (root mean square), and 0.19 eV too low on average. The difference between two contacts on one crystal was 0.22 eV off, which is worse than the 0.17 eV of predicting none, though the difference between two semiconductors under one metal did beat that. These compounds, the ordered alloys and interface energies are unchecked. So these values are this method's, and aren't known to be a real contact's.", "properties": {}}, "notes": ["with one cell, the barrier is that of the arrangement found, and another search could give a different one", "every interface is clean and at 0 K; the search lets the outer 3 to 4 Å of each crystal mix, which for a reactive metal can take up most or all of the contact, as that may be only 11 Å thick", "the search is short and can miss the lowest arrangement, and the barriers have no image lowering or band bending", "the k-mesh is shifted to leave out the zone's centre, so states at a band's very edge aren't sampled; a negative barrier means that the Fermi level lies in the band, and its size is rough", "VASP supplied the band edges' small steps from the k-mesh to the true extrema, and the spin–orbit shift"], "electron_barrier_eV": 0.8, "hole_barrier_eV": 0.77, "hse06_band_gap_eV": 1.57, "interface_energy_J_per_m2": 1.31, "interface_energy_with_no_reservoir_J_per_m2": 2.42, "values_are": "means over the cells", "cells_without_a_result": 0, "barrier_standard_error_eV": 0.33, "barrier_standard_error_is": "from the difference between a cell's two interfaces", "chemical_potentials_against_the_elements_eV": {"Al": -0.27, "Sb": -0.27, "V": -1.16, "B": -0.58}, "cells": [{"contact_face": "(10-10)", "contact_strains_percent": [2.6, -2.4], "area_angstrom2": 54.0, "formula": "Al27B60Sb25V36", "electron_barrier_eV": 0.8, "hole_barrier_eV": 0.77, "interface_energy_J_per_m2": 1.31, "rough_electron_barriers_at_the_semiconductors_upper_and_lower_faces_from_the_field_in_its_middle_eV": [1.13, 0.48], "k_mesh": [4, 4, 1], "largest_force_eV_per_angstrom": 0.096, "relaxation_settled": true, "thickest_mixed_layer_angstrom": 0.0, "contact_atoms": 96, "contact_atoms_over_3.6_angstrom_from_the_semiconductors": 64, "structure_from_the_learned_potential": {"lattice_angstrom": [[0.0, 6.18, 0.0], [-8.74, 0.0, 0.0], [0.006, 0.071, 40.94]], "species": ["V", "V", "V", "V", "V", "V", "B", "B", "B", "B", "B", "B", "B", "B", "B", "B", "B", "B", "V", "V", "V", "V", "V", "V", "Al", "Al", "Al", "Al", "Sb", "Sb", "Sb", "Sb", "Al", "Al", "Al", "Sb", "Sb", "Al", "Al", "Al", "Sb", "Sb", "Al", "Al", "Sb", "Sb", "Al", "Al", "Sb", "Sb", "Al", "Al", "Sb", "Sb", "Al", "Al", "Sb", "Sb", "Al", "Al", "Sb", "Sb", "Sb", "Al", "Al", "Sb", "Al", "Sb", "Sb", "Al", "Sb", "Sb", "Sb", "Al", "Al", "Al", "V", "V", "V", "V", "V", "V", "B", "B", "B", "B", "B", "B", "B", "B", "B", "B", "B", "B", "V", "V", "V", "V", "V", "V", "B", "B", "B", "B", "B", "B", "B", "B", "B", "B", "B", "B", "V", "V", "V", "V", "V", "V", "B", "B", "B", "B", "B", "B", "B", "B", "B", "B", "B", "B", "V", "V", "V", "V", "V", "V", "B", "B", "B", "B", "B", "B", "B", "B", "B", "B", "B", "B"], "cartesian_positions_angstrom": [[-2.928, 3.568, -16.637], [-5.838, 3.569, -16.637], [-5.838, 0.478, -16.636], [-2.928, 0.478, -16.635], [-0.013, 3.569, -16.626], [-0.013, 0.477, -16.625], [-4.384, 2.02, -15.77], [-7.304, 2.02, -15.753], [-1.463, 2.019, -15.753], [-7.292, 5.116, -15.737], [-1.476, 5.115, -15.736], [-4.384, 5.113, -15.726], [-5.842, 2.025, -14.908], [-2.925, 2.025, -14.908], [-0.013, 2.021, -14.841], [-0.013, 5.114, -14.834], [-2.938, 5.115, -14.822], [-5.829, 5.115, -14.822], [-1.487, 3.571, -14.164], [-7.279, 3.571, -14.166], [-7.277, 0.474, -14.147], [-4.383, 3.514, -14.143], [-1.487, 0.472, -14.146], [-4.382, 0.527, -14.135], [-0.012, 2.047, -12.635], [-5.792, 5.09, -12.547], [-2.971, 5.091, -12.544], [-0.009, 5.139, -12.493], [-6.007, 1.989, -12.147], [-2.755, 1.982, -12.147], [-4.366, 4.849, -9.926], [-0.001, 4.571, -9.847], [-6.472, 3.15, -9.714], [-2.269, 3.14, -9.714], [-0.001, 6.159, -7.672], [-2.189, 1.516, -7.63], [-6.55, 1.518, -7.633], [-4.37, 6.196, -7.615], [-2.185, 3.09, -5.463], [-6.555, 3.09, -5.463], [-4.37, 4.635, -5.463], [0.0, 4.635, -5.463], [0.0, 0.0, -3.278], [-4.37, 0.0, -3.278], [-2.185, 1.545, -3.278], [-6.555, 1.545, -3.278], [-6.555, 3.09, -1.092], [-2.185, 3.09, -1.092], [0.0, 4.635, -1.092], [-4.37, 4.635, -1.092], [-4.37, 0.0, 1.092], [0.0, 0.0, 1.092], [-6.555, 1.545, 1.092], [-2.185, 1.545, 1.092], [-2.185, 3.09, 3.278], [-6.555, 3.09, 3.278], [-4.37, 4.635, 3.278], [0.0, 4.635, 3.278], [0.0, 0.0, 5.463], [-4.37, 0.0, 5.463], [-2.185, 1.545, 5.463], [-6.555, 1.545, 5.463], [-0.005, 4.554, 7.585], [-6.529, 3.111, 7.628], [-2.223, 3.11, 7.628], [-4.374, 4.676, 7.695], [-0.004, 6.086, 9.7], [-6.671, 1.56, 9.777], [-2.078, 1.557, 9.776], [-4.377, 0.041, 9.927], [-1.556, 5.123, 12.148], [-7.201, 5.127, 12.148], [-4.378, 2.162, 12.27], [-4.376, 5.22, 12.388], [-1.418, 2.073, 12.432], [-7.333, 2.073, 12.434], [-0.009, 3.656, 14.077], [-0.009, 0.506, 14.078], [-2.912, 0.552, 14.124], [-5.845, 0.551, 14.125], [-5.844, 3.64, 14.134], [-2.914, 3.639, 14.135], [-4.378, 5.187, 14.745], [-1.46, 2.089, 14.759], [-7.298, 2.089, 14.76], [-4.379, 2.095, 14.826], [-1.468, 5.179, 14.833], [-7.289, 5.18, 14.834], [-0.009, 2.088, 15.663], [-5.848, 2.092, 15.69], [-2.91, 2.092, 15.69], [-2.935, 5.185, 15.692], [-5.822, 5.185, 15.692], [-0.009, 5.177, 15.698], [-1.464, 0.546, 16.575], [-7.294, 0.546, 16.576], [-4.379, 0.549, 16.577], [-1.464, 3.637, 16.577], [-4.379, 3.639, 16.578], [-7.294, 3.638, 16.577], [-0.009, 5.181, 17.43], [-0.009, 2.091, 17.41], [-2.925, 5.182, 17.425], [-2.92, 2.092, 17.424], [-5.833, 5.182, 17.425], [-5.839, 2.092, 17.424], [-1.467, 5.182, 18.292], [-1.462, 2.092, 18.289], [-4.379, 5.183, 18.295], [-4.379, 2.093, 18.289], [-7.291, 5.182, 18.292], [-7.296, 2.092, 18.289], [-2.921, 3.638, 19.153], [-2.921, 0.548, 19.152], [-5.837, 3.638, 19.153], [-5.837, 0.548, 19.152], [-0.009, 3.638, 19.153], [-0.009, 0.547, 19.152], [-1.466, 5.182, 20.01], [-1.464, 2.092, 20.008], [-4.379, 5.182, 20.01], [-4.379, 2.092, 20.008], [-7.292, 5.182, 20.01], [-7.294, 2.092, 20.008], [-2.922, 5.183, 20.876], [-2.92, 2.092, 20.871], [-5.835, 5.183, 20.876], [-5.836, 2.092, 20.871], [-0.008, 5.182, 20.876], [-0.008, 2.092, 20.873], [-4.379, 3.639, 21.73], [-4.378, 0.548, 21.73], [-7.292, 3.639, 21.731], [-7.292, 0.547, 21.73], [-1.465, 3.64, 21.731], [-1.465, 0.547, 21.73], [-2.923, 5.183, 22.594], [-2.919, 2.092, 22.588], [-5.834, 5.183, 22.594], [-5.838, 2.092, 22.588], [-0.008, 5.183, 22.598], [-0.008, 2.092, 22.59], [-4.378, 5.184, 23.47], [-4.378, 2.092, 23.445], [-7.291, 5.184, 23.466], [-7.294, 2.092, 23.456], [-1.465, 5.184, 23.466], [-1.462, 2.092, 23.456]]}, "structure_relaxed_in_r2scan": {"lattice_angstrom": [[0.0, 6.18, 0.0], [-8.74, 0.0, 0.0], [0.003, 0.08, 40.966]], "species": ["V", "V", "V", "V", "V", "V", "B", "B", "B", "B", "B", "B", "B", "B", "B", "B", "B", "B", "V", "V", "V", "V", "V", "V", "Al", "Al", "Al", "Al", "Sb", "Sb", "Sb", "Sb", "Al", "Al", "Al", "Sb", "Sb", "Al", "Al", "Al", "Sb", "Sb", "Al", "Al", "Sb", "Sb", "Al", "Al", "Sb", "Sb", "Al", "Al", "Sb", "Sb", "Al", "Al", "Sb", "Sb", "Al", "Al", "Sb", "Sb", "Sb", "Al", "Al", "Sb", "Al", "Sb", "Sb", "Al", "Sb", "Sb", "Sb", "Al", "Al", "Al", "V", "V", "V", "V", "V", "V", "B", "B", "B", "B", "B", "B", "B", "B", "B", "B", "B", "B", "V", "V", "V", "V", "V", "V", "B", "B", "B", "B", "B", "B", "B", "B", "B", "B", "B", "B", "V", "V", "V", "V", "V", "V", "B", "B", "B", "B", "B", "B", "B", "B", "B", "B", "B", "B", "V", "V", "V", "V", "V", "V", "B", "B", "B", "B", "B", "B", "B", "B", "B", "B", "B", "B"], "cartesian_positions_angstrom": [[-2.924, 3.561, -16.658], [-5.841, 3.561, -16.658], [-5.84, 0.461, -16.653], [-2.926, 0.461, -16.653], [-0.013, 3.553, -16.646], [-0.013, 0.475, -16.634], [-4.383, 2.012, -15.783], [-7.301, 2.015, -15.762], [-1.465, 2.015, -15.762], [-7.291, 5.1, -15.744], [-1.475, 5.1, -15.743], [-4.383, 5.096, -15.734], [-5.843, 2.01, -14.911], [-2.923, 2.01, -14.911], [-0.013, 2.015, -14.856], [-0.013, 5.105, -14.841], [-2.942, 5.101, -14.841], [-5.824, 5.101, -14.843], [-1.49, 3.56, -14.163], [-7.276, 3.56, -14.164], [-7.273, 0.467, -14.161], [-4.383, 3.487, -14.141], [-1.493, 0.467, -14.16], [-4.383, 0.519, -14.161], [-0.012, 2.015, -12.59], [-5.774, 5.102, -12.581], [-2.992, 5.102, -12.577], [-0.012, 5.136, -12.494], [-6.043, 1.999, -12.186], [-2.718, 1.996, -12.183], [-4.369, 4.816, -9.937], [-0.003, 4.618, -9.817], [-6.51, 3.128, -9.731], [-2.232, 3.122, -9.732], [-0.0, 6.182, -7.654], [-2.195, 1.527, -7.623], [-6.546, 1.528, -7.624], [-4.37, 6.19, -7.629], [-2.185, 3.09, -5.463], [-6.555, 3.09, -5.463], [-4.37, 4.635, -5.463], [0.0, 4.635, -5.463], [0.0, 0.0, -3.278], [-4.37, 0.0, -3.278], [-2.185, 1.545, -3.278], [-6.555, 1.545, -3.278], [-6.555, 3.09, -1.092], [-2.185, 3.09, -1.092], [0.0, 4.635, -1.092], [-4.37, 4.635, -1.092], [-4.37, 0.0, 1.092], [0.0, 0.0, 1.092], [-6.555, 1.545, 1.092], [-2.185, 1.545, 1.092], [-2.185, 3.09, 3.278], [-6.555, 3.09, 3.278], [-4.37, 4.635, 3.278], [0.0, 4.635, 3.278], [0.0, 0.0, 5.463], [-4.37, 0.0, 5.463], [-2.185, 1.545, 5.463], [-6.555, 1.545, 5.463], [-0.004, 4.566, 7.571], [-6.533, 3.119, 7.621], [-2.214, 3.119, 7.622], [-4.373, 4.682, 7.679], [-0.005, 6.106, 9.697], [-6.654, 1.567, 9.762], [-2.098, 1.566, 9.763], [-4.376, 0.021, 9.922], [-1.56, 5.112, 12.161], [-7.201, 5.114, 12.162], [-4.379, 2.153, 12.273], [-4.38, 5.207, 12.362], [-1.434, 2.087, 12.413], [-7.324, 2.086, 12.413], [-0.009, 3.658, 14.08], [-0.01, 0.511, 14.084], [-2.91, 0.537, 14.128], [-5.849, 0.536, 14.128], [-5.839, 3.646, 14.134], [-2.921, 3.646, 14.134], [-4.38, 5.186, 14.767], [-1.461, 2.089, 14.76], [-7.298, 2.089, 14.76], [-4.38, 2.087, 14.818], [-1.468, 5.181, 14.82], [-7.291, 5.181, 14.82], [-0.01, 2.088, 15.665], [-5.846, 2.088, 15.689], [-2.914, 2.088, 15.689], [-2.932, 5.185, 15.699], [-5.828, 5.185, 15.699], [-0.01, 5.18, 15.696], [-1.466, 0.548, 16.586], [-7.293, 0.548, 16.586], [-4.38, 0.544, 16.596], [-1.466, 3.634, 16.581], [-4.38, 3.641, 16.59], [-7.294, 3.634, 16.581], [-0.01, 5.182, 17.424], [-0.01, 2.092, 17.411], [-2.925, 5.181, 17.426], [-2.921, 2.091, 17.421], [-5.835, 5.181, 17.426], [-5.839, 2.091, 17.421], [-1.466, 5.181, 18.296], [-1.464, 2.091, 18.291], [-4.38, 5.181, 18.299], [-4.38, 2.091, 18.294], [-7.294, 5.181, 18.296], [-7.296, 2.091, 18.291], [-2.92, 3.635, 19.157], [-2.92, 0.547, 19.157], [-5.839, 3.635, 19.157], [-5.84, 0.547, 19.157], [-0.01, 3.636, 19.154], [-0.01, 0.548, 19.156], [-1.465, 5.181, 20.013], [-1.466, 2.092, 20.009], [-4.38, 5.181, 20.013], [-4.38, 2.091, 20.011], [-7.294, 5.181, 20.013], [-7.294, 2.092, 20.009], [-2.922, 5.182, 20.888], [-2.922, 2.092, 20.886], [-5.838, 5.182, 20.888], [-5.838, 2.092, 20.885], [-0.01, 5.182, 20.891], [-0.01, 2.091, 20.885], [-4.38, 3.636, 21.738], [-4.38, 0.545, 21.738], [-7.293, 3.64, 21.742], [-7.294, 0.544, 21.743], [-1.466, 3.64, 21.743], [-1.466, 0.544, 21.743], [-2.924, 5.181, 22.604], [-2.922, 2.091, 22.601], [-5.836, 5.181, 22.604], [-5.838, 2.091, 22.601], [-0.01, 5.182, 22.61], [-0.01, 2.093, 22.601], [-4.38, 5.181, 23.485], [-4.38, 2.091, 23.465], [-7.294, 5.183, 23.484], [-7.295, 2.092, 23.474], [-1.466, 5.182, 23.484], [-1.465, 2.092, 23.475]]}}], "notes_on_the_results": {"notes": ["the search could add or remove atoms at the chemical potentials given, as if from a reservoir, and the interface energy includes what that gained; had the two crystals been their only source, with pure elements left over, the same cells would give 2.42 J/m², or less if those elements reacted in turn"]}, "run_times": ["structure search with the learned potential PET-MAD, 4 runs (148 to 231 atoms): 997 to 1,497 s each on 16 vCPUs (AMD EPYC).", "r²SCAN relaxation in our DFT code (148 atoms): 75 s on 16 vCPUs (AMD EPYC).", "r²SCAN single point in our DFT code (148 atoms): 431 s on 16 vCPUs (AMD EPYC)."]}